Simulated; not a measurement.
{"formula": "Hf3N4", "space_group": "Pnma", "property": "spin–orbit splittings at the band edges", "method": {"name": "r²SCAN with spin–orbit coupling", "program": "dft", "known_error": "In our tests on 11 semiconductors with no atom heavier than tellurium, r²SCAN's split-off energies were typically 5% under the measured ones (in Carrier and Wei, arXiv:cond-mat/0403409), while its gaps are usually too narrow, and its spin splittings have had only one test against measurement (Sakano et al., arXiv:1205.3005)."}, "notes": ["The bands, and so the gap, were made self-consistent with spin–orbit coupling, with no atom moved.", "The crystal has an inversion, which with time reversal keeps every level twofold, so no band's spins are split.", "The remaining notes are on the crystal's structure and ground state.", "The gap in r²SCAN is typically 20 to 30% too narrow, by our tests."], "values": {"r²SCAN_gap_without_the_coupling_eV": 1.37, "r²SCAN_gap_with_the_coupling_eV": 1.37, "valence_top_at": "Γ", "conduction_bottom_at": "Γ", "valence_spin_splitting_meV": 0, "valence_spin_splitting_coefficient_α_eV_Å": 0, "conduction_spin_splitting_meV": 0, "conduction_spin_splitting_coefficient_α_eV_Å": 0}, "measured": ["Measured on Hf3N4 (I-43d): band gap 2.05 eV (soft X-ray absorption and emission spectroscopy).", "Measured on Hf3N4 (cubic Th3P4 type, I-43d): band gap 1.8 eV (nearly direct; spectroscopy combined with theory, soft X-ray spectroscopy).", "Measured on Hf3N4 (I-43d): band gap 1.8 eV (at an unstated temperature, by x-ray absorption and emission)."], "structure": {"cell": {"a": 9.796, "b": 3.235, "c": 10.687}, "sites": [["Hf", "4c", 0.0696, 0.25, 0.125], ["Hf", "4c", 0.1061, 0.25, 0.5933], ["Hf", "4c", 0.2271, 0.25, 0.854], ["N", "4c", 0.0088, 0.25, 0.7754], ["N", "4c", 0.2611, 0.25, 0.2152], ["N", "4c", 0.3586, 0.25, 0.4824], ["N", "4c", 0.3966, 0.25, 0.9705]], "relaxed_in": "r²SCAN", "starting_structure": "a calculated one from the Open Quantum Materials Database"}, "ground_state": {"method": "r²SCAN", "program": "dft", "energy_above_hull_meV_per_atom": 0, "magnetic_order": "none"}, "notes_on_the_results": {"notes": ["Without the coupling, neither edge is a threefold level that lies clear of the other bands, so no split-off energy is given."]}, "run_times": {"this_property": ["r²SCAN+SOC single point with band energies (28 atoms, 32 k-points, with a search for the band edges over many further k-points): 70 s on 16 vCPUs (Intel Xeon)."]}}